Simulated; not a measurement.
{"formula": "C6H4AgNO2", "space_group": "P2_1/c", "property": "relaxed structure and formation energy", "method": {"name": "r²SCAN+rVV10", "program": "dft", "known_error": "On molecular and organic crystals with hydrogen in our tests, none with a Hubbard U, it put 14 formation energies 0.1 eV per atom below their measured enthalpies, and made volumes 5% too small, on average. Its competing phases and elements may have used any of our builds. Put on one zero, their energies agreed within 0.13 meV per atom in nine of ten, but about one magnetic run in fifty ended in another state."}, "notes": ["The hull is built from a list of measured and predicted phases of these elements, in the same method. Most of those were relaxed by a learned potential and then loosely by DFT, which in a few left the potential's cell as it was.", "In our tests the cohesive energies of 22 transition metals missed by 0.4 eV per atom on average, and a compound carries its elements' errors in proportion.", "The formation energy leaves out zero-point energy, which matters with so much hydrogen.", "An organic compound can lie far above the hull and still keep, since its bonds change only over high barriers.", "The groups are judged by their atoms' distances, and leave out bonds to metals.", "A label such as C1 counts that element's sites, in the structure's order.", "The formation energy is relative to fcc Ag, graphite, O₂ molecules, N₂ molecules and H₂ molecules.", "Our list of phases has no other structure of this formula, so none was compared.", "r²SCAN+rVV10 puts Cu's and Ag's filled d levels too high, so such a compound's gap is typically 0.6 to 1.1 eV too narrow, and can close."], "values": {"formation_energy_eV_per_atom": -0.22, "energy_above_hull_meV_per_atom": 268, "cohesive_energy_eV_per_atom": 5.17, "band_gap_eV": 2.43, "gap_is_direct": true, "least_direct_gap_eV": 2.43, "density_g_per_cm3": 2.78, "volume_Å3_per_atom": 9.82, "magnetic_order": "none", "covalent_groups_of_non_metals_per_formula_unit": {"C6H4NO2": 1}, "dimensions_of_bonding": 3, "is_polar": false, "nearest_neighbours_Å": {"C–H": 1.08, "C–O": 1.23, "C–N": 1.34, "C–C": 1.38, "Ag–N": 2.18}, "neighbours": {"Ag": "1 N at 2.18 Å, 3 O (1 at 2.31, 1 at 2.32 and 1 at 2.78 Å) and 1 Ag at 3.06 Å [AgNO₃, with angles of 73 to 150°; 2 more O at 3.24 to 3.34 Å]", "C1 and C2": "1 H at 1.08 Å, 1 N at 1.34 Å and 1 C at 1.38 Å (N–C–C 122 to 123°)", "C3 and C5": "1 H at 1.08 Å and 2 C at 1.38 to 1.39 Å (C–C–C 119 to 120°)", "C4": "2 O at 1.23 and 1.29 Å (125° apart) and 1 C at 1.51 Å", "C6": "3 C (2 at 1.39 and 1 at 1.51 Å)", "O1": "1 C at 1.23 Å", "O2": "1 C at 1.29 Å and 3 Ag (1 at 2.31, 1 at 2.32 and 1 at 2.78 Å)", "N": "2 C at 1.34 Å (118° apart) and 1 Ag at 2.18 Å", "H1, H2, H3 and H4": "1 C at 1.08 Å"}, "shortest_distances_of_other_pairs_Å": {"Ag–C": 3.02}, "lowest_mixture_of_other_formulas": [{"formula": "C", "share_of_atoms": 0.375}, {"formula": "NH4HCO3", "space_group": "Pccn", "share_of_atoms": 0.357, "formation_energy_eV_per_atom": -0.965, "structure_is_from": "the Materials Project"}, {"formula": "NH4CH2O2N", "space_group": "Ibam", "share_of_atoms": 0.196, "formation_energy_eV_per_atom": -0.731, "structure_is_from": "the Materials Project"}, {"formula": "Ag", "share_of_atoms": 0.071}], "energy_above_that_mixture_meV_per_atom": 268}, "measured": ["Measured at 110 K: a = 3.648 Å, b = 10.844 Å, c = 14.425 Å and β = 93.79° (Kalf et al., New Journal of Chemistry, 2010; COD 7053541). The relaxed volume is 3.4% smaller. In the measured cell, the relaxed fractional coordinates put every atom within 0.26 Å of its measured place.", "Measured: volume 10.17 Å³/atom (110 K, diffraction).", "Measured: volume 10.83 Å³/atom (298 K, diffraction)."], "structure": {"cell": {"a": 3.553, "b": 10.908, "c": 14.202, "beta": 91.43}, "sites": [["Ag", "4e", 0.1522, 0.016, 0.4007], ["C", "4e", 0.1415, 0.5263, 0.3104], ["C", "4e", 0.2732, 0.6977, 0.2219], ["C", "4e", 0.2815, 0.5809, 0.3919], ["C", "4e", 0.4204, 0.2373, 0.5255], ["C", "4e", 0.4118, 0.7412, 0.8008], ["C", "4e", 0.4182, 0.7001, 0.3878], ["O", "4e", 0.2775, 0.2002, 0.9616], ["O", "4e", 0.4367, 0.1195, 0.5264], ["N", "4e", 0.1367, 0.5829, 0.2264], ["H", "4e", 0.0304, 0.0662, 0.8126], ["H", "4e", 0.2691, 0.7402, 0.1529], ["H", "4e", 0.2786, 0.5306, 0.4574], ["H", "4e", 0.4793, 0.1488, 0.7057]], "relaxed_in": "r²SCAN+rVV10", "before_relaxation": {"source": "a measured one from the Crystallography Open Database", "space_group": "P2_1/c", "cell": {"a": 3.648, "b": 10.844, "c": 14.425, "beta": 93.79}, "sites": [["Ag", "4e", 0.1667, 0.0169, 0.3997], ["C", "4e", 0.1391, 0.531, 0.3114], ["C", "4e", 0.2686, 0.6982, 0.2221], ["C", "4e", 0.2856, 0.586, 0.3906], ["C", "4e", 0.399, 0.232, 0.5283], ["C", "4e", 0.4211, 0.7408, 0.7994], ["C", "4e", 0.4294, 0.7035, 0.3853], ["O", "4e", 0.2893, 0.2066, 0.9616], ["O", "4e", 0.3768, 0.1146, 0.5342], ["N", "4e", 0.1288, 0.5841, 0.2275], ["H", "4e", 0.0389, 0.0495, 0.8161], ["H", "4e", 0.2627, 0.7381, 0.1634], ["H", "4e", 0.2886, 0.5441, 0.4485], ["H", "4e", 0.4799, 0.1604, 0.7067]]}}, "notes_on_the_results": {"notes": ["DFT reaches this structure both by itself and after a learned potential has taken the relaxation's first steps. No distortion of lower symmetry was looked for, except any that an order of spins or orbitals brings, so the crystal may be unstable against one.", "Through its 3 O and 1 N, Ag shares edges with 2 Ag, and corners with 2 Ag (Ag–O–Ag 88°). That count leaves out C.", "The relaxed crystal is itself among the listed phases, and the Materials Project or the COD lists a sample in its space group.", "No moments survive from a start with parallel spins.", "The band gap is direct, at the zone-boundary point k = (0.5, 0, 0). Here k is in the reciprocal axes of the conventional cell."]}, "run_times": {"relaxation_and_ground_state": ["The learned potential PET-MAD, first guess at the structure, which DFT may not use (56 atoms): 14 s on 4 vCPUs (Intel Xeon).", "r²SCAN+rVV10 single point, 3 runs (56 atoms): from 15 s (20 k-points, spin-polarised) to 20 s (72 k-points) on 16 vCPUs (AMD EPYC), summing to 51 s.", "r²SCAN+rVV10 relaxation, 3 runs (56 atoms): from 13 s (20 k-points, 2 steps) to 29 s (20 k-points, 11 steps) on 16 vCPUs, summing to 58 s.", "r²SCAN+rVV10 single point with band energies, 2 runs (56 atoms, 20 k-points): 13 s (bands at 17 k-points) and 24 s (bands at 63 k-points) on 16 vCPUs (AMD EPYC).", "Together these used 40 vCPU-minutes."]}}